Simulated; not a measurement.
{"formula": "YPS4", "space_group": "P-1", "property": "large polarons", "method": {"name": "r²SCAN+rVV10, by Fröhlich's model and Feynman's solution of it, from the band masses, the Born charges and the vibrations at Γ, with the response to a field in r²SCAN", "program": "dft", "known_error": "In our tests on six simple semiconductors and halides, the electrons' coupling lay within 20% of the value that follows from measurements in five (listed by Devreese, arXiv:cond-mat/0004497) and was half of it in CuCl (whose measured phonon we took from memory), and holes, edges of d or f bands and compounds of Pb, Bi or Po weren't tested."}, "notes": ["Masses are in electron masses, at the polar phonons' energy from each band edge, and α is the Fröhlich coupling. The model leaves out short-range forces, which can trap a carrier whatever its α.", "Here k is in the reciprocal vectors of the cell that is given.", "The remaining notes are on the crystal's structure and ground state.", "The gap in r²SCAN+rVV10 is typically 20 to 30% too narrow, by our tests."], "caution": "The crystal's structure or ground state is in some doubt; see the notes after the results.", "values": {"electron_frohlich_coupling": 1.55, "electron_polaron_binding_meV": 52, "electron_polaron_mass_m_e": 1.3, "hole_frohlich_coupling": 1.89, "hole_polaron_binding_meV": 65, "hole_polaron_mass_m_e": 2.3, "mean_longitudinal_polar_phonon_meV": 33}, "structure": {"cell": {"a": 6.401, "b": 6.51, "c": 6.852, "alpha": 86.93, "beta": 87.51, "gamma": 84.22}, "sites": [["Y", "2i", 0.2093, 0.2118, 0.0658], ["P", "2i", 0.302, 0.7589, 0.7957], ["S", "2i", 0.0951, 0.0162, 0.7389], ["S", "2i", 0.1168, 0.523, 0.7635], ["S", "2i", 0.3796, 0.7694, 0.085], ["S", "2i", 0.4403, 0.2582, 0.3804]], "relaxed_in": "r²SCAN+rVV10", "starting_structure": "a calculated one from the Alexandria database"}, "ground_state": {"method": "r²SCAN+rVV10", "program": "dft", "energy_above_hull_meV_per_atom": 15, "magnetic_order": "none"}, "notes_on_the_results": {"notes": ["ε∞ is 4.89 and ε₀ is 7.95, and 1/ε∞ − 1/ε₀, as a mean over directions, is 0.0753. The longitudinal polar modes that screen most lie between 12 and 76 meV. One mean stands for them only roughly.", "Electrons, at a point near k = (0.08, 0, 0.28): the conductivity mass is 0.92, and α uses ⟨√m⟩² = 0.98. Summed over the polar modes, α is 1.55, and with a mean phonon of 33 meV the length √(ħ/2mω) is 10.9 Å. The polaron is bound by 52.0 meV, and its mass is 1.3. With the band's anisotropy, the coupling adds to the polaron's mass, to first order, as α = 1.77 would in a round band. By direction and band, the masses run from about 0.56 to 2.7 or more, so one mass stands for them only roughly.", "Holes, at a point near k = (−0.42, 0.04, 0.17): the conductivity mass is 1.5, and α uses ⟨√m⟩² = 1.4. Summed over the polar modes, α is 1.89, and with a mean phonon of 34 meV the length √(ħ/2mω) is 8.9 Å. The polaron is bound by 65.0 meV, and its mass is 2.3. Another valley at a point near k = (0.17, 0.01, 0.46), 0.06 eV further from the gap, is left out.", "Each band within 0.12 eV of an edge is calculated out to 0.4 Å⁻¹ from it, and interpolated smoothly between the calculated directions. The conductivity mass is from the carriers' mean squared speed in those bands, by Boltzmann's weights. Their kT is set to two fifths of the phonons' energy, so that a parabolic band's current would be carried at that energy.", "For the coupling and the range of masses, a band is taken as a parabola in each direction, which understates α and the polaron's mass where it flattens further out. Where it doesn't reach the phonons' energy, the parabola is fitted where it comes nearest to that, and is rough. In the coupling, a split-off band counts by its Boltzmann factor at 300 K, or is left out if it's over 0.04 eV away and flat in some direction. A polaron's mass is the conductivity mass times the factor that Feynman's whole solution gives for the ellipsoid that best fits its band.", "The remaining notes are on the crystal's structure and ground state.", "The crystal lies 15 meV per atom above another structure of this formula, a measured one (COD 1536859) in space group I4_1/acd."]}, "run_times": {"this_property": ["r²SCAN+rVV10 finite-difference Γ-point phonons with their ground state (12 atoms, 60 k-points): 82 s on 16 vCPUs (AMD EPYC).", "r²SCAN DFPT permittivity and Born charges with their ground state (12 atoms, 60 k-points, further k-points of its own for the field's response): 27 s on 16 vCPUs (AMD EPYC).", "r²SCAN+rVV10 single point with band energies, 4 runs (12 atoms, 36 k-points): from 4 s (bands at 30 k-points) to 12 s (bands at 393 k-points) on 16 vCPUs (AMD EPYC), summing to 31 s.", "r²SCAN+rVV10 single point with band energies, 5 runs (12 atoms, 36 k-points): from 5 s (bands at 1 k-point) to 21 s (bands at 15 k-points) on 4 vCPUs, summing to 63 s.", "Together these used 42 vCPU-minutes."]}}